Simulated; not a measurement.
{"material": "amorphous SiO₂/largely crystalline HfO₂ with an oxide layer of 50% Nb and 50% P", "family": "dipole layers between amorphous silica and largely crystalline hafnia", "design": {"dopant": "P", "codopant": "Nb", "share": 50}, "added_cations_1e14_per_cm2": {"Nb": 3.63, "P": 3.63}, "method": "Learned potentials made this structure. NEP89 quenched the two films, and PET-MAD relaxed them, and then, with every mass set to 25 u, melted the middle of the stack at 5000 K, held it at 3200 K for 4.5 ps, cooled it to 1400 K in 9 ps and then to 100 K, and relaxed it. r²SCAN at 500 eV (PAW, Γ point, dipole correction) then relaxed it for up to 12 steps, towards 0.12 eV/Å. Atoms tagged 0 stayed where the potentials put them, and those tagged 2 moved as one body. The undoped stacks' and crystalline oxides' values were calculated beforehand in the DFT code, with the same PAW files. A threshold shift is the vacuum step of a blank, which is the same stack with a layer of HfO₂, less this stack's. In trials with P alone, no chain of bonds joined the silica to the hafnia in 3 of 16 cells. The shift of such a cell is that of two separate faces with the oxide between them, and not of a bonded gate stack.", "check_against_measurements": "This method missed its check: for six elements, differences between mean shifts were 0.32 V off, where 0.25 was allowed and predicting no change gives 0.44. That supports a large change's direction, and not its size. The other quantities are unchecked. No measured shift was compared for Nb. No measured shift was compared for P.", "limits": "There is no silicon channel, gate metal or fixed charge, and the layer was put at the interface by hand. The potentials have no explicit long-range electrostatics. PET-MAD's energies favour large dipoles more than r²SCAN's do, so it probably exaggerates differences between layers. The slab's free faces can set its gap. The melt's height is fixed by an assumed volume for each oxide, which the added thickness mostly repeats.", "note": "This is one small glass. Its step scatters from glass to glass by 0.6 to 1.2 V, depending on the layer, so only the mean of many is a prediction. A state's shares are as the DFT code divides it among the atoms, and another division would give other shares.", "zero_of_the_shifts": "The blank only adds HfO₂ to HfO₂, which should shift nothing, yet its vacuum step lies 0.26 ± 0.05 V from that of the stack with no layer, for an unknown cause. So the zero of these shifts is unsure by about that much, and those from the blank were mostly more negative than the measured ones.", "threshold_shift_of_all_cells_V": {"mean": -0.368, "standard_error": 0.099, "cells": 125, "mean_from_the_stack_with_no_layer": -0.098}, "r2SCAN": {"vacuum_step_hafnia_less_silica_eV": -0.54, "slab_gap_eV": 3.288, "highest_filled_state_shares": {"O": 0.94, "Si": 0.0, "Hf": 0.06, "P": 0.0, "Nb": 0.0}, "lowest_empty_state_shares": {"O": 0.34, "Si": 0.02, "Hf": 0.01, "P": 0.01, "Nb": 0.62}, "threshold_shift_V": -1.085, "largest_force_left_eV_per_angstrom": 0.12, "dopants": {"Nb": {"effective_coordination_number": 4.74, "oxygen_bond_angstrom": 1.914, "share_of_its_oxygens_on_Si": 0.25, "share_of_its_oxygens_on_Hf": 0.55}, "P": {"effective_coordination_number": 3.96, "oxygen_bond_angstrom": 1.536, "share_of_its_oxygens_on_Si": 0.19, "share_of_its_oxygens_on_Hf": 0.62}}, "Si_O_Si_bridges": 43, "oxygens_on_one_Si": 10, "O_O_bonds": 0}, "structure_from_the_learned_potentials": {"cell_angstrom": [10.5, 10.5, 30.0], "elements": "O Si O O O O O O O O O O O Si Si Si O O Si Si O O O O Si Si O Si Si O Si O Si O O O O Si O Si Si O O O Si O O O O O Si O O O O O O O Si O Si O Si O O Si Si Si Si O O O O Hf O O O Hf O O O Hf O O Hf O O Hf Hf O O Hf O O O O Hf O O O O Hf Hf O Hf O Hf Hf O Hf O O O Hf O O Hf O O Hf O O O Hf Hf O Hf O O O O Hf Hf O O Hf O O O O O Hf O O O O P O O O Nb P Nb P Nb O O O O O P O O O O Nb O O O O O O", "tags": "1001100011101111001100100000111001101100011111010110100111100001110011001211212221112211222111111221212222212112122211212211211122122112211122211111111111111111111111111111", "positions_angstrom": [[6.114, 9.675, 12.089], [8.002, 7.991, 6.04], [7.133, 3.147, 7.411], [7.778, 6.689, 9.472], [1.423, 4.859, 12.598], [8.863, 3.274, 5.503], [6.727, 7.056, 5.654], [1.797, 2.548, 8.49], [8.511, 8.057, 12.528], [3.889, 8.765, 13.156], [2.824, 6.631, 11.136], [3.029, 1.208, 6.576], [0.039, 9.779, 12.007], [4.454, 9.938, 12.24], [1.753, 2.591, 10.086], [5.303, 4.917, 14.844], [7.755, 9.486, 5.378], [6.931, 1.698, 5.154], [5.54, 4.865, 12.05], [1.332, 6.164, 11.689], [6.109, 5.636, 7.786], [7.339, 0.576, 7.515], [9.515, 1.156, 10.334], [2.779, 5.827, 8.392], [5.842, 5.8, 6.199], [6.678, 1.872, 8.282], [9.803, 2.257, 7.959], [6.895, 0.259, 5.956], [3.988, 8.825, 9.395], [2.55, 2.722, 13.552], [2.722, 3.86, 12.469], [10.271, 7.116, 8.171], [10.006, 3.238, 6.64], [0.786, 6.063, 10.136], [5.952, 3.411, 11.484], [5.298, 10.439, 5.958], [6.274, 5.193, 13.492], [7.273, 2.697, 11.001], [10.113, 4.796, 7.086], [2.876, 5.554, 6.792], [8.895, 7.682, 8.83], [8.355, 3.532, 10.104], [8.316, 0.216, 13.699], [3.995, 9.759, 10.708], [9.871, 8.356, 11.668], [0.336, 3.364, 10.259], [8.03, 8.326, 7.625], [0.967, 5.069, 17.374], [1.516, 6.285, 6.207], [4.36, 0.862, 12.968], [0.118, 0.78, 11.477], [4.183, 9.732, 8.124], [6.858, 1.615, 9.87], [0.881, 2.665, 5.991], [4.234, 6.1, 6.068], [9.471, 8.492, 10.109], [2.586, 0.12, 14.993], [0.381, 7.287, 12.331], [2.204, 6.698, 9.597], [3.01, 3.944, 6.599], [10.464, 6.344, 6.748], [6.355, 4.455, 5.384], [4.367, 0.51, 7.162], [5.784, 5.754, 10.714], [1.552, 1.142, 10.839], [6.183, 6.422, 9.276], [2.219, 2.569, 6.91], [7.271, 3.165, 5.798], [9.597, 2.616, 9.558], [5.174, 7.707, 9.272], [9.401, 7.14, 5.741], [5.075, 1.674, 8.064], [7.667, 2.696, 17.198], [9.205, 10.052, 24.418], [3.65, 9.958, 20.657], [0.62, 9.974, 20.345], [5.704, 8.589, 23.024], [2.133, 6.644, 17.242], [2.205, 0.812, 22.838], [2.205, 3.337, 23.026], [7.455, 0.846, 24.794], [0.218, 8.134, 19.466], [3.919, 0.822, 18.264], [2.213, 7.825, 15.564], [7.454, 7.47, 23.314], [3.953, 6.096, 24.785], [2.107, 7.099, 19.177], [4.163, 8.091, 14.994], [2.205, 10.054, 24.419], [3.956, 8.904, 24.845], [9.203, 0.806, 22.835], [5.319, 0.467, 20.784], [7.712, 2.053, 21.135], [7.275, 9.985, 21.263], [0.47, 7.101, 21.24], [7.522, 10.417, 16.859], [7.33, 2.909, 19.244], [3.955, 0.846, 24.789], [2.205, 8.587, 23.027], [2.818, 2.311, 16.524], [5.705, 6.063, 22.833], [2.432, 5.925, 20.797], [3.954, 2.221, 23.318], [9.204, 3.332, 23.029], [5.705, 4.806, 24.414], [7.452, 3.656, 24.844], [3.953, 7.472, 23.316], [9.366, 5.406, 20.653], [7.454, 8.904, 24.841], [5.608, 10.351, 17.443], [3.955, 1.921, 21.229], [0.456, 3.653, 24.844], [7.349, 4.736, 20.586], [5.706, 10.055, 24.418], [9.206, 8.583, 23.026], [0.452, 6.094, 24.794], [9.28, 0.62, 20.726], [4.052, 7.167, 21.256], [9.208, 6.056, 22.833], [2.204, 0.82, 20.754], [2.199, 6.06, 22.835], [3.955, 3.656, 24.844], [9.409, 6.636, 19.223], [1.174, 9.657, 16.059], [0.454, 7.467, 23.319], [3.802, 5.442, 17.475], [5.575, 5.824, 20.666], [2.057, 2.278, 18.975], [0.455, 8.903, 24.846], [7.454, 6.097, 24.786], [6.313, 8.364, 14.636], [2.204, 4.804, 24.417], [7.454, 2.219, 23.32], [0.844, 4.632, 20.304], [6.157, 1.212, 19.128], [0.455, 2.218, 23.318], [5.704, 3.338, 23.024], [1.639, 0.285, 17.63], [5.627, 3.914, 18.476], [0.374, 1.864, 21.208], [5.707, 0.812, 22.837], [9.205, 4.804, 24.418], [0.452, 0.844, 24.79], [9.259, 3.87, 19.178], [6.047, 5.2, 16.342], [4.028, 4.786, 12.563], [8.846, 1.674, 13.537], [4.583, 8.773, 16.812], [4.249, 6.152, 14.864], [7.264, 7.474, 21.004], [7.286, 9.163, 13.385], [2.646, 1.447, 17.745], [8.796, 1.286, 16.877], [5.313, 5.214, 17.733], [3.783, 1.64, 14.704], [5.137, 0.816, 15.722], [3.966, 4.724, 20.552], [0.655, 8.2, 17.477], [6.231, 9.054, 19.254], [10.248, 1.629, 12.86], [7.366, 8.824, 20.238], [8.804, 2.343, 14.852], [2.478, 8.233, 9.192], [9.996, 0.042, 15.8], [4.782, 3.396, 14.848], [0.512, 3.648, 18.485], [5.778, 6.346, 18.662], [10.472, 2.48, 17.224], [8.8, 9.101, 19.712], [7.909, 2.254, 12.444], [2.874, 3.361, 10.9], [8.928, 1.232, 18.873]]}, "structure_after_r2SCAN": {"cell_angstrom": [10.5, 10.5, 30.0], "elements": "O Si O O O O O O O O O O O Si Si Si O O Si Si O O O O Si Si O Si Si O Si O Si O O O O Si O Si Si O O O Si O O O O O Si O O O O O O O Si O Si O Si O O Si Si Si Si O O O O Hf O O O Hf O O O Hf O O Hf O O Hf Hf O O Hf O O O O Hf O O O O Hf Hf O Hf O Hf Hf O Hf O O O Hf O O Hf O O Hf O O O Hf Hf O Hf O O O O Hf Hf O O Hf O O O O O Hf O O O O P O O O Nb P Nb P Nb O O O O O P O O O O Nb O O O O O O", "tags": "1001100011101111001100100000111001101100011111010110100111100001110011001211212221112211222111111221212222212112122211212211211122122112211122211111111111111111111111111111", "positions_angstrom": [[6.359, 9.7, 11.999], [8.002, 7.991, 6.04], [7.133, 3.147, 7.411], [7.794, 6.676, 9.465], [1.511, 4.796, 12.604], [8.863, 3.274, 5.503], [6.727, 7.056, 5.654], [1.797, 2.548, 8.49], [8.642, 7.957, 12.526], [4.132, 8.814, 13.059], [2.907, 6.561, 11.14], [3.029, 1.208, 6.576], [0.15, 9.725, 11.957], [4.709, 10.001, 12.176], [1.819, 2.576, 10.088], [5.461, 5.033, 14.808], [7.755, 9.486, 5.378], [6.931, 1.698, 5.154], [5.612, 4.882, 12.04], [1.42, 6.106, 11.705], [6.109, 5.636, 7.786], [7.339, 0.576, 7.515], [9.604, 1.089, 10.284], [2.779, 5.827, 8.392], [5.842, 5.8, 6.199], [6.678, 1.872, 8.282], [9.803, 2.257, 7.959], [6.895, 0.259, 5.956], [4.049, 8.848, 9.416], [2.721, 2.654, 13.52], [2.83, 3.82, 12.466], [10.271, 7.116, 8.171], [10.006, 3.238, 6.64], [0.842, 6.051, 10.154], [6.058, 3.414, 11.546], [5.298, 10.439, 5.958], [6.38, 5.315, 13.423], [7.333, 2.659, 11.02], [10.113, 4.796, 7.086], [2.876, 5.554, 6.792], [8.895, 7.682, 8.83], [8.42, 3.486, 10.127], [8.532, 0.146, 13.712], [4.168, 9.848, 10.668], [9.98, 8.294, 11.653], [0.39, 3.317, 10.291], [8.03, 8.326, 7.625], [1.232, 5.178, 17.262], [1.516, 6.285, 6.207], [4.657, 0.922, 12.914], [0.221, 0.72, 11.416], [4.183, 9.732, 8.124], [6.874, 1.619, 9.864], [0.881, 2.665, 5.991], [4.234, 6.1, 6.068], [9.506, 8.459, 10.113], [2.98, 0.088, 14.985], [0.515, 7.264, 12.342], [2.263, 6.691, 9.626], [3.01, 3.944, 6.599], [10.464, 6.344, 6.748], [6.355, 4.455, 5.384], [4.367, 0.51, 7.162], [5.793, 5.709, 10.66], [1.656, 1.103, 10.794], [6.2, 6.42, 9.262], [2.219, 2.569, 6.91], [7.271, 3.165, 5.798], [9.656, 2.576, 9.568], [5.218, 7.719, 9.268], [9.401, 7.14, 5.741], [5.075, 1.674, 8.064], [7.978, 2.784, 17.138], [9.523, 10.08, 24.33], [3.974, 10.01, 20.542], [0.933, 10.01, 20.287], [6.023, 8.617, 22.937], [2.432, 6.711, 17.152], [2.523, 0.84, 22.75], [2.524, 3.365, 22.939], [7.774, 0.874, 24.706], [0.532, 8.18, 19.404], [4.236, 0.961, 18.19], [2.401, 7.893, 15.46], [7.772, 7.498, 23.227], [4.272, 6.124, 24.698], [2.398, 7.131, 19.09], [4.329, 8.247, 14.945], [2.524, 10.082, 24.332], [4.274, 8.932, 24.758], [9.521, 0.834, 22.747], [5.64, 0.519, 20.704], [8.03, 2.093, 21.048], [7.586, 10.026, 21.181], [0.784, 7.125, 21.156], [7.806, 10.484, 16.771], [7.645, 2.985, 19.174], [4.274, 0.874, 24.702], [2.524, 8.615, 22.939], [3.088, 2.364, 16.423], [6.024, 6.091, 22.745], [2.75, 5.96, 20.71], [4.273, 2.249, 23.231], [9.523, 3.36, 22.942], [6.024, 4.833, 24.327], [7.77, 3.684, 24.757], [4.272, 7.5, 23.228], [9.692, 5.457, 20.566], [7.772, 8.932, 24.754], [5.902, 10.433, 17.389], [4.267, 1.959, 21.136], [0.775, 3.681, 24.757], [7.658, 4.787, 20.498], [6.024, 10.083, 24.33], [9.525, 8.611, 22.939], [0.771, 6.122, 24.707], [9.596, 0.667, 20.646], [4.359, 7.206, 21.16], [9.527, 6.084, 22.746], [2.522, 0.861, 20.665], [2.518, 6.088, 22.748], [4.274, 3.683, 24.756], [9.722, 6.682, 19.14], [1.463, 9.737, 16.031], [0.773, 7.495, 23.232], [4.068, 5.469, 17.446], [5.885, 5.874, 20.586], [2.353, 2.39, 18.875], [0.774, 8.931, 24.758], [7.773, 6.125, 24.698], [6.484, 8.396, 14.615], [2.523, 4.832, 24.33], [7.772, 2.247, 23.232], [1.16, 4.675, 20.198], [6.484, 1.268, 19.051], [0.774, 2.246, 23.231], [6.023, 3.366, 22.936], [1.957, 0.36, 17.601], [5.937, 3.969, 18.387], [0.692, 1.904, 21.119], [6.026, 0.84, 22.75], [9.524, 4.832, 24.33], [0.771, 0.872, 24.702], [9.568, 3.919, 19.103], [6.28, 5.281, 16.258], [4.109, 4.78, 12.567], [8.982, 1.616, 13.494], [4.786, 8.896, 16.766], [4.416, 6.276, 14.864], [7.57, 7.528, 20.906], [7.46, 9.13, 13.344], [2.944, 1.539, 17.674], [9.085, 1.357, 16.816], [5.584, 5.268, 17.668], [4.082, 1.691, 14.662], [5.46, 0.909, 15.662], [4.288, 4.769, 20.455], [0.978, 8.303, 17.431], [6.547, 9.11, 19.16], [10.364, 1.6, 12.778], [7.679, 8.878, 20.145], [8.967, 2.359, 14.765], [2.537, 8.24, 9.282], [10.314, 0.15, 15.738], [4.973, 3.495, 14.78], [0.807, 3.739, 18.365], [6.07, 6.405, 18.574], [10.766, 2.578, 17.106], [9.111, 9.148, 19.622], [7.988, 2.114, 12.41], [2.949, 3.355, 10.879], [9.266, 1.269, 18.78]]}, "run_times": ["melt and quench of 2 cells with the learned potential PET-MAD, 64 runs (172 atoms): 2,159 to 6,848 s each on 4 vCPUs (AMD EPYC, Intel Xeon).", "r²SCAN relaxation, 127 runs (172 atoms): 137 to 785 s each on 16 vCPUs (AMD EPYC, Intel Xeon).", "HSE06 single point, 4 runs (172 atoms): 536 to 922 s each on 16 vCPUs (AMD EPYC, Intel Xeon)."]}